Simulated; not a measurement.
{"title": "HF splitting its H–F bond, from starts over AlF and O, on bare α-Al₂O₃(1-102) (after 1 HF)", "sort": "a cation's further halogenation", "process": "chemical etching, by neutral molecules or atoms in a vacuum, with no ions, light or solvent", "equation": "*AlF + HF(g) → *AlF–F + H (on 1 O), where F153 is shared with Al134", "notation": "A star marks an atom that is bound to the rest of the solid, a dot a dangling bond, and (g) one molecule or atom in the gas. A cation is written with every halogen that touches it, shared ones included, and without its other anions, so that isn't its valence.", "surface": "bare α-Al₂O₃(1-102). The surface had already been through *Al + *O + HF(g) → *Al–F + *O–H. Each earlier step gave the lowest such product that a search found, whatever its barrier.", "molecules": ["HF, hydrogen fluoride"], "series": [{"series": "A molecule parts over two of the surface's atoms (the etchant: HF; the proton's relay: none; the earlier steps: 1 × HF on one cation; the atoms to which its halves are drawn: a cation and O)", "what_changes": "the surface and its site", "here": "bare α-Al₂O₃(1-102); Al and O"}, {"series": "A molecule parts over two of the surface's atoms (the etchant: HF; the proton's relay: none; the surface: bare α-Al₂O₃(1-102); the atoms to which its halves are drawn: Al and O; the earlier steps' gas: HF)", "what_changes": "the number of earlier steps on that atom", "here": "1"}, {"series": "A molecule parts over two of the surface's atoms (the etchant: HX; the proton's relay: none; the surface: bare α-Al₂O₃(1-102); the earlier steps: 1 × HX on one Al; the atoms to which its halves are drawn: Al and O)", "what_changes": "the halogen X", "here": "F"}], "method": {"slab": "The slab was cut from the bulk crystal, with 3 layers of five planes, of which the lowest is held. Its back is bare and relaxed. For this record DFT relaxed all but the 50 held atoms of the slab's 152 (Al₆₀HO₉₀F), in a periodic cell of 10.80 by 11.29 Å at 87° (1.22 nm²) that is 25 Å high. The cell's sides and the held atoms' places were set beforehand, with our DFT code, another plane-wave PAW code.", "dft": "Plane-wave PAW DFT in VASP 6.6.1, with a cutoff of 500 eV, the Γ point alone, Gaussian smearing of 0.01 eV and a dipole correction. Each gas is one molecule in a box, at the same cutoff. The PAW datasets are VASP's Al, F_GW_new, H_GW and O_GW_new, whose projectors are applied in real space on slabs. Structures were converged on r²SCAN+rVV10's own forces, to 0.03 eV/Å unless a doubt says otherwise, by our optimiser, in which a learned potential only chooses the next point. Each energy is then a single point from a fresh start, with its total moment held at a whole number. Where a closed shell on a slab had orbitals that polarise easily, or a narrow gap, a start with opposed moments was tried too, and a triplet if that won, if the gap was narrow or, in r²SCAN+rVV10, if one atom had filled and empty levels close together. A molecule with a small gap was tried at other total moments. Other methods began from r²SCAN+rVV10's moments, and on a slab kept an open shell's total. The lowest state is given, and that search can miss a lower one. The values in HSE06-D3(BJ), rev-vdW-DF2 and RPBE are such single points on r²SCAN+rVV10's structures, and not those methods' own minima or saddles. RPBE has no dispersion term, so can put a state that dispersion binds, as it does a large adsorbed molecule, far too high. Short launches in RPBE start each run, seed its spins, and print the charges of r²SCAN+rVV10's orbitals, which they then hold still. Their energies and forces, of which VASP can warn, aren't used. HSE06's exact exchange is on VASP's coarser grid (PRECFOCK = Fast), which by an estimate puts about 1% of such cases off by 0.02 to 0.05 eV, or over 10% of a small value.", "search": "Paths were searched with the potential PET-MAD (PET-MAD-S 1.6, learned from r²SCAN without spin), with D3(BJ) added. From 6 choices of reacting atoms it relaxed 240 poses with the bonds half made, tried to climb from 36 of them to saddles, and drove the bonds from 78 other starts, and found 19 paths, repeats included. The choices were of these sorts: over two bonded atoms; over two atoms that aren't bonded. 3 of the lowest paths were then tried in DFT. A path, or another reaction altogether, may exist. Beside those counts, a second search from 34 new starts, with another learned potential, offered DFT two further paths.", "zero_point_terms": "They are harmonic, from the vibrations of 11 atoms at and around the reacting bonds, with all the others held. DFT's are from central differences of 0.03 Å, which soften the turning of an X–H, so that a free H₂'s or HF's reads up to about 200i cm⁻¹. "}, "known_errors": ["This sort of step hasn't been checked against measurements. Where 17 saddles from the same search were set against experiments, mostly for small molecules on silicon and metals, r²SCAN+rVV10's energy from the gas was off by 0.38 eV on average (70% of their mean size), and too low in 16. These checks, and any counts of repeated searches, are from calculations in our DFT code, another code. The quickest 26 of 28 steps that were searched afresh in both codes had the same sort of outcome, though in one a search found only a part of the path. Their r²SCAN+rVV10 barriers and other energies differed by a mean 0.018 eV (under 2%), and by at most 0.05 eV but for two reaction energies (0.13 and 0.28 eV), whose searches probably found different products. The other 2 weren't compared.", "In a random 44 steps with a whole barrier, a harder search from another seed moved that by a mean 0.04 eV (3%), and lowered no highest saddle by over 0.05 eV, but in two it found only a barrier 0.3 or 0.5 eV (5 or 48%) higher. Of eight with a partial or stray path, it lowered one by 1.05 eV (75% of those barriers' mean). Of 11 with no barrier, it gave a saddle in one. ", "Energies are electronic ones, extrapolated to no smearing, with no zero-point, thermal or entropy terms and no spin–orbit coupling. They hold for this slab and coverage, and the slab's size wasn't varied for this case.", "A surface that earlier steps prepared may not be in its lowest form. "], "doubts": ["Some of these results are doubtful; see the notes after them."], "reacting_bonds": {"mechanism_searched": "The molecule's F goes to Al. Its H is drawn towards O, but may end elsewhere.", "where_the_product's_search_began": "over two bonded atoms", "bonds_to_form": ["Al131–F153"], "bonds_to_break": ["F153–H154"], "pairs_that_the_search_drew_together": ["O146–H154"], "bonds_free_to_break_or_stay": ["Al131–O146"]}, "outcome": "No path for this step was found, so the barrier is unknown. The search ended thus: “A fragment took another site first.” The product is the lowest that a separate search with the potential found, relaxed by DFT.", "values": [{"quantity": "barrier", "definition": "No path was found.", "eV": null}, {"quantity": "reaction energy", "definition": "The energy of the surface after the step less that of the reactants apart. It's negative where the step releases energy.", "eV": {"r²SCAN+rVV10": -1.18, "HSE06-D3(BJ)": -1.05, "rev-vdW-DF2": -1.01, "RPBE": -1.18}, "agreement": "The slab's 3 methods with dispersion agree on the sign, and span 0.17 eV, or 14% of r²SCAN+rVV10's value. RPBE, without dispersion, has the same sign as r²SCAN+rVV10.", "zero_point_term_to_add_eV": {"r²SCAN+rVV10": 0.14}}], "states": {"about": "All of these are r²SCAN+rVV10's, unless a key names another method. An atom's number is its place in the cell, and a bonded neighbour is any atom within about 1.3 times the sum of the covalent radii, which at a saddle can be a mere contact. Energies count from the surface before the step, with any arriving gas far away. Stiff vibrations are the harmonic ones above 1300 cm⁻¹, of the atoms around the reacting bonds alone. A slab's gap and edges are those of the whole thin slab at its k-points, surface states and underside included, so they aren't the material's own. Where a molecule has no bound empty level, its LUMO is a state of its box. The dipole is the whole cell's, and is positive where its positive end is on top. Bader's charges are from VASP's smooth valence density, in basins that critic2 found, and in tests lay up to 0.23 e from those of our DFT code (about 6% of Si's, and 10% of H's). ", "in_order": [{"state": "the surface before the step", "is": "a minimum", "lengths_Å": {"Al131–O146": 1.84}, "bonded_neighbours_Å": {"Al131": "F151 1.72, O141 1.79, O146 1.84, O121 2.04, O126 2.10, O101 2.21", "O146": "Al140 1.76, Al131 1.84, Al116 1.90"}, "bader_charges_e": {"Al131": 2.52, "O146": -1.65}, "gap_eV": {"r²SCAN+rVV10": 4.72, "HSE06-D3(BJ)": 5.71}, "band_edges_from_the_vacuum_eV": {"r²SCAN+rVV10": {"highest_filled": -6.79, "lowest_empty": -2.07}, "HSE06-D3(BJ)": {"highest_filled": -7.6, "lowest_empty": -1.88}}, "dipole_e_Å": -0.2}, {"state": "the arriving gas", "is": "a molecule of HF", "lengths_Å": {"F153–H154": 0.92}, "stiff_vibrations_per_cm": [4055], "bonded_neighbours_Å": {"F153": "H154 0.92", "H154": "F153 0.92"}, "bader_charges_e": {"F153": -0.77, "H154": 0.77}, "homo_lumo_gap_eV": {"r²SCAN+rVV10": 9.72, "HSE06-D3(BJ)": 10.73}}, {"state": "the surface after the step", "is": "a minimum", "energy_eV": -1.18, "lengths_Å": {"Al131–F153": 1.76, "F153–H154": 3.55, "O146–H154": 0.96, "Al131–O146": 1.81}, "stiff_vibrations_per_cm": [3804], "bonded_neighbours_Å": {"Al131": "F151 1.65, F153 1.76, O141 1.70, O146 1.81", "O146": "H154 0.96, Al131 1.81, Al140 1.82", "F153": "Al131 1.76, Al134 1.86", "H154": "O146 0.96"}, "bader_charges_e": {"Al131": 2.5, "O146": -1.5, "F153": -0.88, "H154": 0.67, "sum over the atoms from the gas": -0.21}, "gap_eV": {"r²SCAN+rVV10": 4.67, "HSE06-D3(BJ)": 5.66}, "band_edges_from_the_vacuum_eV": {"r²SCAN+rVV10": {"highest_filled": -6.67, "lowest_empty": -2.0}, "HSE06-D3(BJ)": {"highest_filled": -7.5, "lowest_empty": -1.84}}, "dipole_e_Å": -0.05, "other_bonds_since_the_reactants": "Al134–F153 formed, and O101–Al131, Al116–O146, O121–Al131 and O126–Al131 parted"}]}, "structures": {"about": "Positions in Å of the reacting groups and the atoms that hold them, with the vacuum along +z. The minima and saddles are r²SCAN+rVV10's. The slab is periodic in its plane, so two bonded atoms may be printed a cell apart.", "the surface before the step": "O101 2.39 0.91 12.87; Al116 2.20 -0.94 13.33; O121 4.78 1.78 14.05; O126 3.99 -0.74 14.05; Al131 3.15 0.96 14.95; Al134 -1.09 3.24 14.58; Al140 0.01 -0.27 14.60; O141 2.21 2.48 15.01; O146 1.72 -0.19 15.01; F151 4.10 0.65 16.36", "the surface after the step": "O101 2.31 0.83 12.87; Al116 2.28 -0.97 13.20; O121 4.90 1.82 14.05; O126 3.91 -0.82 14.09; Al131 1.20 1.95 16.45; Al134 -1.06 3.27 14.76; Al140 -0.22 -0.26 14.62; O141 2.09 2.58 15.14; O146 0.71 0.24 16.11; F151 1.79 1.92 17.99; F153 -0.28 2.89 16.40; H154 0.88 -0.44 16.76"}, "notes_on_the_results": {"doubts": ["One of the potential's lowest adsorbed complexes reacted as DFT relaxed it, by this step or another, so there may be a way with no barrier."]}, "run_times": ["search for the lowest product with the learned potential PET-MAD and D3(BJ), 2 runs (152 to 154 atoms): 372 to 566 s each on 16 vCPUs (AMD EPYC, Intel Xeon).", "r²SCAN+rVV10 relaxation in VASP, with the learned potential PET-MAD choosing the steps, 7 runs (150 to 154 atoms): 236 to 2,024 s each on 32 vCPUs (AMD EPYC).", "r²SCAN+rVV10 single point in VASP, after a rough start in RPBE, 7 runs (150 to 154 atoms): 179 to 357 s each on 32 vCPUs (AMD EPYC, Intel Xeon).", "r²SCAN+rVV10 relaxation of a molecule in VASP, with the learned potential PET-MAD choosing the steps (2 atoms): 112 s on 8 vCPUs (AMD EPYC).", "r²SCAN+rVV10 single point of a molecule in VASP, after a rough start in RPBE (2 atoms): 94 s on 8 vCPUs (AMD EPYC).", "relaxations with the learned potential PET-MAD and D3(BJ) (152 atoms): 296 s on 8 vCPUs (AMD EPYC).", "search for the step's paths with the learned potential PET-MAD and D3(BJ), 2 runs (154 atoms): 3,515 to 5,816 s each on 16 vCPUs (AMD EPYC, Intel Xeon).", "starts for a second search with the learned potential PET-MAD and D3(BJ), 2 runs (154 atoms): 448 to 500 s each on 8 vCPUs (AMD EPYC).", "searches for saddles and their ends with a learned potential, and not DFT, 2 runs (154 atoms): 61 to 87 s each on one shared H100.", "single points on a second search's paths with the learned potential PET-MAD and D3(BJ), 2 runs (154 atoms): 163 to 201 s each on 4 vCPUs (AMD EPYC, Intel Xeon).", "r²SCAN+rVV10 search for saddles and their ends in VASP, with the learned potential PET-MAD choosing the steps, 2 runs (154 atoms): 12,146 to 12,444 s each on 32 vCPUs (AMD EPYC).", "rev-vdW-DF2 single point of a molecule in VASP, after a rough start in RPBE (2 atoms): 34 s on 8 vCPUs (AMD EPYC).", "RPBE single point of a molecule in VASP, after a rough start in RPBE (2 atoms): 20 s on 8 vCPUs (AMD EPYC).", "HSE06-D3(BJ) single point of a molecule in VASP, after a rough start in RPBE (2 atoms): 30 s on 8 vCPUs (AMD EPYC).", "rev-vdW-DF2 single point in VASP, after a rough start in RPBE, 2 runs (152 to 154 atoms): 208 to 284 s each on 16 vCPUs (AMD EPYC, Intel Xeon).", "RPBE single point in VASP, after a rough start in RPBE, 2 runs (152 to 154 atoms): 179 to 242 s each on 16 vCPUs (AMD EPYC, Intel Xeon).", "HSE06-D3(BJ) single point in VASP, after a rough start in RPBE, 2 runs (152 to 154 atoms): 714 to 847 s each on 32 vCPUs (Intel Xeon).", "r²SCAN+rVV10 force constants by finite differences in VASP, 2 runs (152 to 154 atoms): 4,544 to 6,929 s each on 32 vCPUs (AMD EPYC, Intel Xeon).", "r²SCAN+rVV10 force constants by finite differences in VASP (2 atoms): 263 s on 8 vCPUs (AMD EPYC)."]}